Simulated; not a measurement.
{"series": "XPS shifts: pairs of H in oxygen vacancies in amorphous In–Ga–Zn oxide (In:Ga:Zn = 3:1:2)", "what_changes": "the site", "about": "These values are gathered from the members' own records, and the series may have further members that aren't given here. A pair of members is compared in the methods that have both. The methods disagree on it if two put it in opposite orders, each by more than any stated margin, and it's otherwise too close to tell if one is within that margin. Signs are counted likewise. A percentage is null where the mean size is within the margin. Agreement between methods doesn't show that they're right.", "quantities": [{"quantity": "the change from the perfect film in the mean initial-state shift of the O within 4 Å of the defect at charge 0, in eV", "methods_and_checks": ["Plane-wave PAW DFT in VASP 6.6.1, with the potentials In_d, Ga_d_GW, Zn, O and H, at 450 eV, in a periodic amorphous cell of about 72 metal atoms, made self-consistent at the one k-point (¼, ¼, ¼). Each run begins with a rough one in PBEsol, which in a charged cell gives a BRMIX warning, as it starts from neutral atoms. Every run is a single point at a structure that r²SCAN relaxed in our DFT code, in a cell that a learned potential had quenched. A defect's structure is a minimum from a search about one site. It needn't be the lowest there, nor its charge the stable one. The cell has one defect for about 100 O, and a uniform background cancels any charge. Its O are matched to the perfect film's by the least movement, which also names any vacant site, and a distance from the defect is from the nearest of that site and its H. r²SCAN and LAK are meta-GGAs, and HSE06 is a screened hybrid. A shift is a core electron's binding energy, as XPS sees it, less its element's mean in the perfect cell. An initial-state shift has no hole, and is that of the depth of r²SCAN's 1s level, for the metals too. A shift with the hole comes from the cost in total energy of taking an electron from one atom's O 1s, In 3d, Ga 2p or Zn 2p shell and out of the cell, while the valence electrons relax, without spin, and the atoms and the other core electrons are held. That cost less the 1s level's depth is set against its mean over eight O, or two atoms of that metal, drawn at random from the perfect cell, and the difference is added to the initial-state shift. A defect's cell is aligned with the perfect one on the levels of the half of the atoms that lie furthest from the defect. The atoms described are any hydroxyl's O, the nearest metal to any H on metal and, where electrons are trapped, the nearby metal or pair of metals whose spheres gain most s electrons in r²SCAN. Beside an H, those must also match the metals that hold the electrons in our DFT code. If that leaves no O or no metal, the most changed one is added, which is that within 4 Å whose 1s level the defect moves most, up or down. In, Ga and Zn count as bonded to O within 2.65, 2.35 and 2.5 Å, and to H within 2.45, 2.2 and 2.25, and H to O within 1.3. An initial-state shift can have the wrong sign beside a defect: in our first 450 or so defects, r²SCAN's hole added 0.4 to 1.0 eV at a hydroxyl, and took 0.3 to 1.0 eV from a metal with trapped electrons, 0.2 ± 0.1 from a hydride's metal and 0.1 ± 0.2 from an O beside a vacancy. Beside a charged defect that was alone, with no free carriers, the shifts would be roughly 0.2 eV higher for each positive charge and lower for each negative one, which can be 100% of them, and that isn't added. The few drawn atoms leave the zero of the shifts with a hole unsure by about 0.04 eV, or 8% of a shift of 0.5 eV. In five defects' cells, a cutoff of 600 eV or four k-points moved r²SCAN's shifts by at most 0.01 eV, or 2% of their mean size. Between gases, such shifts were within about 5% of those of PySCF with all electrons, though each metal had only two or three gases. No larger cell was tried, and no second code has repeated a film. Against hydroxyls' measured O 1s shifts in eight crystalline hydroxides and oxyhydroxides, r²SCAN's were 14% (0.16 eV) off on average, mostly too small, which passes our bar of 25%. LAK's and HSE06's were 12% off. In amorphous InGaZnO₄, ZnGa₂O₄ and ZnAl₂O₄, seven separations of O 1s from a metal's line, less the same in that metal's own oxide, were 92% (0.23 eV) off in r²SCAN, which misses that bar, though the sources themselves scatter by 0.1 to 0.3 eV. The shifts of metal–metal bonds in GaSe and InSe had the right sign and were 33% too small, but are too few for a test. No shift at a vacancy or a hydride was checked."], "members": [{"member": "cell 1, site 154", "r²SCAN": -0.3}, {"member": "cell 2, site 145", "note": "Its form leaves a lasting rearrangement of the film.", "r²SCAN": 0.06}, {"member": "cell 3, site 135", "r²SCAN": -0.04}, {"member": "cell 4, site 73", "note": "Its form leaves a lasting rearrangement of the film. Its form lies over another that a wider search found at its site.", "r²SCAN": 0.02}, {"member": "cell 4, site 73, from a later search", "note": "Its form leaves a lasting rearrangement of the film.", "r²SCAN": 0.07}, {"member": "cell 5, site 86", "r²SCAN": 0.02}, {"member": "cell 6, site 148", "r²SCAN": 0.01}, {"member": "cell 7, site 103", "r²SCAN": 0.16}]}, {"quantity": "the change from the perfect film in the number of the cell's O with an initial-state shift of over +0.8 eV at charge 0", "methods_and_checks": ["Plane-wave PAW DFT in VASP 6.6.1, with the potentials In_d, Ga_d_GW, Zn, O and H, at 450 eV, in a periodic amorphous cell of about 72 metal atoms, made self-consistent at the one k-point (¼, ¼, ¼). Each run begins with a rough one in PBEsol, which in a charged cell gives a BRMIX warning, as it starts from neutral atoms. Every run is a single point at a structure that r²SCAN relaxed in our DFT code, in a cell that a learned potential had quenched. A defect's structure is a minimum from a search about one site. It needn't be the lowest there, nor its charge the stable one. The cell has one defect for about 100 O, and a uniform background cancels any charge. Its O are matched to the perfect film's by the least movement, which also names any vacant site, and a distance from the defect is from the nearest of that site and its H. r²SCAN and LAK are meta-GGAs, and HSE06 is a screened hybrid. A shift is a core electron's binding energy, as XPS sees it, less its element's mean in the perfect cell. An initial-state shift has no hole, and is that of the depth of r²SCAN's 1s level, for the metals too. A shift with the hole comes from the cost in total energy of taking an electron from one atom's O 1s, In 3d, Ga 2p or Zn 2p shell and out of the cell, while the valence electrons relax, without spin, and the atoms and the other core electrons are held. That cost less the 1s level's depth is set against its mean over eight O, or two atoms of that metal, drawn at random from the perfect cell, and the difference is added to the initial-state shift. A defect's cell is aligned with the perfect one on the levels of the half of the atoms that lie furthest from the defect. The atoms described are any hydroxyl's O, the nearest metal to any H on metal and, where electrons are trapped, the nearby metal or pair of metals whose spheres gain most s electrons in r²SCAN. Beside an H, those must also match the metals that hold the electrons in our DFT code. If that leaves no O or no metal, the most changed one is added, which is that within 4 Å whose 1s level the defect moves most, up or down. In, Ga and Zn count as bonded to O within 2.65, 2.35 and 2.5 Å, and to H within 2.45, 2.2 and 2.25, and H to O within 1.3. An initial-state shift can have the wrong sign beside a defect: in our first 450 or so defects, r²SCAN's hole added 0.4 to 1.0 eV at a hydroxyl, and took 0.3 to 1.0 eV from a metal with trapped electrons, 0.2 ± 0.1 from a hydride's metal and 0.1 ± 0.2 from an O beside a vacancy. Beside a charged defect that was alone, with no free carriers, the shifts would be roughly 0.2 eV higher for each positive charge and lower for each negative one, which can be 100% of them, and that isn't added. The few drawn atoms leave the zero of the shifts with a hole unsure by about 0.04 eV, or 8% of a shift of 0.5 eV. In five defects' cells, a cutoff of 600 eV or four k-points moved r²SCAN's shifts by at most 0.01 eV, or 2% of their mean size. Between gases, such shifts were within about 5% of those of PySCF with all electrons, though each metal had only two or three gases. No larger cell was tried, and no second code has repeated a film. Against hydroxyls' measured O 1s shifts in eight crystalline hydroxides and oxyhydroxides, r²SCAN's were 14% (0.16 eV) off on average, mostly too small, which passes our bar of 25%. LAK's and HSE06's were 12% off. In amorphous InGaZnO₄, ZnGa₂O₄ and ZnAl₂O₄, seven separations of O 1s from a metal's line, less the same in that metal's own oxide, were 92% (0.23 eV) off in r²SCAN, which misses that bar, though the sources themselves scatter by 0.1 to 0.3 eV. The shifts of metal–metal bonds in GaSe and InSe had the right sign and were 33% too small, but are too few for a test. No shift at a vacancy or a hydride was checked."], "members": [{"member": "cell 1, site 154", "r²SCAN": -1.0}, {"member": "cell 2, site 145", "note": "Its form leaves a lasting rearrangement of the film.", "r²SCAN": -1.0}, {"member": "cell 3, site 135", "r²SCAN": 0.0}, {"member": "cell 4, site 73", "note": "Its form leaves a lasting rearrangement of the film. Its form lies over another that a wider search found at its site.", "r²SCAN": 0.0}, {"member": "cell 4, site 73, from a later search", "note": "Its form leaves a lasting rearrangement of the film.", "r²SCAN": 0.0}, {"member": "cell 5, site 86", "r²SCAN": 1.0}, {"member": "cell 6, site 148", "r²SCAN": -2.0}, {"member": "cell 7, site 103", "r²SCAN": -1.0}]}, {"quantity": "the change from the perfect film in the mean initial-state shift of the O other than a hydroxyl's within 4 Å of the defect at charge +2, in eV", "methods_and_checks": ["Plane-wave PAW DFT in VASP 6.6.1, with the potentials In_d, Ga_d_GW, Zn, O and H, at 450 eV, in a periodic amorphous cell of about 72 metal atoms, made self-consistent at the one k-point (¼, ¼, ¼). Each run begins with a rough one in PBEsol, which in a charged cell gives a BRMIX warning, as it starts from neutral atoms. Every run is a single point at a structure that r²SCAN relaxed in our DFT code, in a cell that a learned potential had quenched. A defect's structure is a minimum from a search about one site. It needn't be the lowest there, nor its charge the stable one. The cell has one defect for about 100 O, and a uniform background cancels any charge. Its O are matched to the perfect film's by the least movement, which also names any vacant site, and a distance from the defect is from the nearest of that site and its H. r²SCAN and LAK are meta-GGAs, and HSE06 is a screened hybrid. A shift is a core electron's binding energy, as XPS sees it, less its element's mean in the perfect cell. An initial-state shift has no hole, and is that of the depth of r²SCAN's 1s level, for the metals too. A shift with the hole comes from the cost in total energy of taking an electron from one atom's O 1s, In 3d, Ga 2p or Zn 2p shell and out of the cell, while the valence electrons relax, without spin, and the atoms and the other core electrons are held. That cost less the 1s level's depth is set against its mean over eight O, or two atoms of that metal, drawn at random from the perfect cell, and the difference is added to the initial-state shift. A defect's cell is aligned with the perfect one on the levels of the half of the atoms that lie furthest from the defect. The atoms described are any hydroxyl's O, the nearest metal to any H on metal and, where electrons are trapped, the nearby metal or pair of metals whose spheres gain most s electrons in r²SCAN. Beside an H, those must also match the metals that hold the electrons in our DFT code. If that leaves no O or no metal, the most changed one is added, which is that within 4 Å whose 1s level the defect moves most, up or down. In, Ga and Zn count as bonded to O within 2.65, 2.35 and 2.5 Å, and to H within 2.45, 2.2 and 2.25, and H to O within 1.3. An initial-state shift can have the wrong sign beside a defect: in our first 450 or so defects, r²SCAN's hole added 0.4 to 1.0 eV at a hydroxyl, and took 0.3 to 1.0 eV from a metal with trapped electrons, 0.2 ± 0.1 from a hydride's metal and 0.1 ± 0.2 from an O beside a vacancy. Beside a charged defect that was alone, with no free carriers, the shifts would be roughly 0.2 eV higher for each positive charge and lower for each negative one, which can be 100% of them, and that isn't added. The few drawn atoms leave the zero of the shifts with a hole unsure by about 0.04 eV, or 8% of a shift of 0.5 eV. In five defects' cells, a cutoff of 600 eV or four k-points moved r²SCAN's shifts by at most 0.01 eV, or 2% of their mean size. Between gases, such shifts were within about 5% of those of PySCF with all electrons, though each metal had only two or three gases. No larger cell was tried, and no second code has repeated a film. Against hydroxyls' measured O 1s shifts in eight crystalline hydroxides and oxyhydroxides, r²SCAN's were 14% (0.16 eV) off on average, mostly too small, which passes our bar of 25%. LAK's and HSE06's were 12% off. In amorphous InGaZnO₄, ZnGa₂O₄ and ZnAl₂O₄, seven separations of O 1s from a metal's line, less the same in that metal's own oxide, were 92% (0.23 eV) off in r²SCAN, which misses that bar, though the sources themselves scatter by 0.1 to 0.3 eV. The shifts of metal–metal bonds in GaSe and InSe had the right sign and were 33% too small, but are too few for a test. No shift at a vacancy or a hydride was checked."], "members": [{"member": "cell 1, site 154", "note": "Its form leaves a lasting rearrangement of the film.", "r²SCAN": -0.05}, {"member": "cell 2, site 145", "r²SCAN": 0.15}, {"member": "cell 3, site 135", "r²SCAN": 0.19}, {"member": "cell 4, site 73", "r²SCAN": 0.19}, {"member": "cell 5, site 86", "note": "Its form leaves a lasting rearrangement of the film.", "r²SCAN": 0.14}, {"member": "cell 6, site 148", "r²SCAN": 0.16}, {"member": "cell 7, site 103", "r²SCAN": 0.14}]}, {"quantity": "the change from the perfect film in the number of the cell's O other than a hydroxyl's with an initial-state shift of over +0.8 eV at charge +2", "methods_and_checks": ["Plane-wave PAW DFT in VASP 6.6.1, with the potentials In_d, Ga_d_GW, Zn, O and H, at 450 eV, in a periodic amorphous cell of about 72 metal atoms, made self-consistent at the one k-point (¼, ¼, ¼). Each run begins with a rough one in PBEsol, which in a charged cell gives a BRMIX warning, as it starts from neutral atoms. Every run is a single point at a structure that r²SCAN relaxed in our DFT code, in a cell that a learned potential had quenched. A defect's structure is a minimum from a search about one site. It needn't be the lowest there, nor its charge the stable one. The cell has one defect for about 100 O, and a uniform background cancels any charge. Its O are matched to the perfect film's by the least movement, which also names any vacant site, and a distance from the defect is from the nearest of that site and its H. r²SCAN and LAK are meta-GGAs, and HSE06 is a screened hybrid. A shift is a core electron's binding energy, as XPS sees it, less its element's mean in the perfect cell. An initial-state shift has no hole, and is that of the depth of r²SCAN's 1s level, for the metals too. A shift with the hole comes from the cost in total energy of taking an electron from one atom's O 1s, In 3d, Ga 2p or Zn 2p shell and out of the cell, while the valence electrons relax, without spin, and the atoms and the other core electrons are held. That cost less the 1s level's depth is set against its mean over eight O, or two atoms of that metal, drawn at random from the perfect cell, and the difference is added to the initial-state shift. A defect's cell is aligned with the perfect one on the levels of the half of the atoms that lie furthest from the defect. The atoms described are any hydroxyl's O, the nearest metal to any H on metal and, where electrons are trapped, the nearby metal or pair of metals whose spheres gain most s electrons in r²SCAN. Beside an H, those must also match the metals that hold the electrons in our DFT code. If that leaves no O or no metal, the most changed one is added, which is that within 4 Å whose 1s level the defect moves most, up or down. In, Ga and Zn count as bonded to O within 2.65, 2.35 and 2.5 Å, and to H within 2.45, 2.2 and 2.25, and H to O within 1.3. An initial-state shift can have the wrong sign beside a defect: in our first 450 or so defects, r²SCAN's hole added 0.4 to 1.0 eV at a hydroxyl, and took 0.3 to 1.0 eV from a metal with trapped electrons, 0.2 ± 0.1 from a hydride's metal and 0.1 ± 0.2 from an O beside a vacancy. Beside a charged defect that was alone, with no free carriers, the shifts would be roughly 0.2 eV higher for each positive charge and lower for each negative one, which can be 100% of them, and that isn't added. The few drawn atoms leave the zero of the shifts with a hole unsure by about 0.04 eV, or 8% of a shift of 0.5 eV. In five defects' cells, a cutoff of 600 eV or four k-points moved r²SCAN's shifts by at most 0.01 eV, or 2% of their mean size. Between gases, such shifts were within about 5% of those of PySCF with all electrons, though each metal had only two or three gases. No larger cell was tried, and no second code has repeated a film. Against hydroxyls' measured O 1s shifts in eight crystalline hydroxides and oxyhydroxides, r²SCAN's were 14% (0.16 eV) off on average, mostly too small, which passes our bar of 25%. LAK's and HSE06's were 12% off. In amorphous InGaZnO₄, ZnGa₂O₄ and ZnAl₂O₄, seven separations of O 1s from a metal's line, less the same in that metal's own oxide, were 92% (0.23 eV) off in r²SCAN, which misses that bar, though the sources themselves scatter by 0.1 to 0.3 eV. The shifts of metal–metal bonds in GaSe and InSe had the right sign and were 33% too small, but are too few for a test. No shift at a vacancy or a hydride was checked."], "members": [{"member": "cell 1, site 154", "note": "Its form leaves a lasting rearrangement of the film.", "r²SCAN": -1.0}, {"member": "cell 2, site 145", "r²SCAN": 0.0}, {"member": "cell 3, site 135", "r²SCAN": 0.0}, {"member": "cell 4, site 73", "r²SCAN": 0.0}, {"member": "cell 5, site 86", "note": "Its form leaves a lasting rearrangement of the film.", "r²SCAN": 3.0}, {"member": "cell 6, site 148", "r²SCAN": 1.0}, {"member": "cell 7, site 103", "r²SCAN": 0.0}]}, {"quantity": "the O 1s shift of a hydroxyl's O at charge +2, with the hole, in eV", "methods_and_checks": ["Plane-wave PAW DFT in VASP 6.6.1, with the potentials In_d, Ga_d_GW, Zn, O and H, at 450 eV, in a periodic amorphous cell of about 72 metal atoms, made self-consistent at the one k-point (¼, ¼, ¼). Each run begins with a rough one in PBEsol, which in a charged cell gives a BRMIX warning, as it starts from neutral atoms. Every run is a single point at a structure that r²SCAN relaxed in our DFT code, in a cell that a learned potential had quenched. A defect's structure is a minimum from a search about one site. It needn't be the lowest there, nor its charge the stable one. The cell has one defect for about 100 O, and a uniform background cancels any charge. Its O are matched to the perfect film's by the least movement, which also names any vacant site, and a distance from the defect is from the nearest of that site and its H. r²SCAN and LAK are meta-GGAs, and HSE06 is a screened hybrid. A shift is a core electron's binding energy, as XPS sees it, less its element's mean in the perfect cell. An initial-state shift has no hole, and is that of the depth of r²SCAN's 1s level, for the metals too. A shift with the hole comes from the cost in total energy of taking an electron from one atom's O 1s, In 3d, Ga 2p or Zn 2p shell and out of the cell, while the valence electrons relax, without spin, and the atoms and the other core electrons are held. That cost less the 1s level's depth is set against its mean over eight O, or two atoms of that metal, drawn at random from the perfect cell, and the difference is added to the initial-state shift. A defect's cell is aligned with the perfect one on the levels of the half of the atoms that lie furthest from the defect. The atoms described are any hydroxyl's O, the nearest metal to any H on metal and, where electrons are trapped, the nearby metal or pair of metals whose spheres gain most s electrons in r²SCAN. Beside an H, those must also match the metals that hold the electrons in our DFT code. If that leaves no O or no metal, the most changed one is added, which is that within 4 Å whose 1s level the defect moves most, up or down. In, Ga and Zn count as bonded to O within 2.65, 2.35 and 2.5 Å, and to H within 2.45, 2.2 and 2.25, and H to O within 1.3. An initial-state shift can have the wrong sign beside a defect: in our first 450 or so defects, r²SCAN's hole added 0.4 to 1.0 eV at a hydroxyl, and took 0.3 to 1.0 eV from a metal with trapped electrons, 0.2 ± 0.1 from a hydride's metal and 0.1 ± 0.2 from an O beside a vacancy. Beside a charged defect that was alone, with no free carriers, the shifts would be roughly 0.2 eV higher for each positive charge and lower for each negative one, which can be 100% of them, and that isn't added. The few drawn atoms leave the zero of the shifts with a hole unsure by about 0.04 eV, or 8% of a shift of 0.5 eV. In five defects' cells, a cutoff of 600 eV or four k-points moved r²SCAN's shifts by at most 0.01 eV, or 2% of their mean size. Between gases, such shifts were within about 5% of those of PySCF with all electrons, though each metal had only two or three gases. No larger cell was tried, and no second code has repeated a film. Against hydroxyls' measured O 1s shifts in eight crystalline hydroxides and oxyhydroxides, r²SCAN's were 14% (0.16 eV) off on average, mostly too small, which passes our bar of 25%. LAK's and HSE06's were 12% off. In amorphous InGaZnO₄, ZnGa₂O₄ and ZnAl₂O₄, seven separations of O 1s from a metal's line, less the same in that metal's own oxide, were 92% (0.23 eV) off in r²SCAN, which misses that bar, though the sources themselves scatter by 0.1 to 0.3 eV. The shifts of metal–metal bonds in GaSe and InSe had the right sign and were 33% too small, but are too few for a test. No shift at a vacancy or a hydride was checked."], "members": [{"member": "cell 1, site 154, O 105 (In2Zn)", "note": "Its form leaves a lasting rearrangement of the film.", "r²SCAN": 1.2, "LAK": 1.31, "HSE06": 1.2}, {"member": "cell 2, site 145, O 93 (GaZn)", "r²SCAN": 1.3, "LAK": 1.44, "HSE06": 1.3}, {"member": "cell 3, site 135, O 142 (In2)", "r²SCAN": 1.26, "LAK": 1.43, "HSE06": 1.27}, {"member": "cell 4, site 73, O 141 (In3)", "r²SCAN": 1.23, "LAK": 1.36, "HSE06": 1.25}, {"member": "cell 5, site 86, O 122 (In3)", "note": "Its form leaves a lasting rearrangement of the film.", "r²SCAN": 2.1, "LAK": 2.25, "HSE06": 2.17}, {"member": "cell 6, site 148, O 77 (In2Zn)", "r²SCAN": 1.26, "LAK": 1.4, "HSE06": 1.26}, {"member": "cell 7, site 103, O 123 (InZn2)", "r²SCAN": 1.89, "LAK": 2.06, "HSE06": 1.9}], "agreement": {"margin": 0.05, "all methods": {"on_each_member's_sign": {"agree": 7, "disagree": 0}, "on_each_pair's_order": {"agree": 14, "disagree": 0, "too_close_to_tell": 7}}, "LAK against r²SCAN": {"on_each_member's_sign": {"agree": 7, "disagree": 0}, "on_each_pair's_order": {"agree": 15, "disagree": 0, "too_close_to_tell": 6}, "mean_difference": 0.144, "mean_absolute_difference_as_percent_of_the_mean_size": 9.9, "mean_absolute_difference_in_changes_between_members_as_percent_of_their_mean_size": 6.7}, "HSE06 against r²SCAN": {"on_each_member's_sign": {"agree": 7, "disagree": 0}, "on_each_pair's_order": {"agree": 14, "disagree": 0, "too_close_to_tell": 7}, "mean_difference": 0.0157, "mean_absolute_difference_as_percent_of_the_mean_size": 1.1, "mean_absolute_difference_in_changes_between_members_as_percent_of_their_mean_size": 6.4}}}, {"quantity": "the O 1s shift of the most changed O within 4 Å at charge 0, with the hole, in eV", "methods_and_checks": ["Plane-wave PAW DFT in VASP 6.6.1, with the potentials In_d, Ga_d_GW, Zn, O and H, at 450 eV, in a periodic amorphous cell of about 72 metal atoms, made self-consistent at the one k-point (¼, ¼, ¼). Each run begins with a rough one in PBEsol, which in a charged cell gives a BRMIX warning, as it starts from neutral atoms. Every run is a single point at a structure that r²SCAN relaxed in our DFT code, in a cell that a learned potential had quenched. A defect's structure is a minimum from a search about one site. It needn't be the lowest there, nor its charge the stable one. The cell has one defect for about 100 O, and a uniform background cancels any charge. Its O are matched to the perfect film's by the least movement, which also names any vacant site, and a distance from the defect is from the nearest of that site and its H. r²SCAN and LAK are meta-GGAs, and HSE06 is a screened hybrid. A shift is a core electron's binding energy, as XPS sees it, less its element's mean in the perfect cell. An initial-state shift has no hole, and is that of the depth of r²SCAN's 1s level, for the metals too. A shift with the hole comes from the cost in total energy of taking an electron from one atom's O 1s, In 3d, Ga 2p or Zn 2p shell and out of the cell, while the valence electrons relax, without spin, and the atoms and the other core electrons are held. That cost less the 1s level's depth is set against its mean over eight O, or two atoms of that metal, drawn at random from the perfect cell, and the difference is added to the initial-state shift. A defect's cell is aligned with the perfect one on the levels of the half of the atoms that lie furthest from the defect. The atoms described are any hydroxyl's O, the nearest metal to any H on metal and, where electrons are trapped, the nearby metal or pair of metals whose spheres gain most s electrons in r²SCAN. Beside an H, those must also match the metals that hold the electrons in our DFT code. If that leaves no O or no metal, the most changed one is added, which is that within 4 Å whose 1s level the defect moves most, up or down. In, Ga and Zn count as bonded to O within 2.65, 2.35 and 2.5 Å, and to H within 2.45, 2.2 and 2.25, and H to O within 1.3. An initial-state shift can have the wrong sign beside a defect: in our first 450 or so defects, r²SCAN's hole added 0.4 to 1.0 eV at a hydroxyl, and took 0.3 to 1.0 eV from a metal with trapped electrons, 0.2 ± 0.1 from a hydride's metal and 0.1 ± 0.2 from an O beside a vacancy. Beside a charged defect that was alone, with no free carriers, the shifts would be roughly 0.2 eV higher for each positive charge and lower for each negative one, which can be 100% of them, and that isn't added. The few drawn atoms leave the zero of the shifts with a hole unsure by about 0.04 eV, or 8% of a shift of 0.5 eV. In five defects' cells, a cutoff of 600 eV or four k-points moved r²SCAN's shifts by at most 0.01 eV, or 2% of their mean size. Between gases, such shifts were within about 5% of those of PySCF with all electrons, though each metal had only two or three gases. No larger cell was tried, and no second code has repeated a film. Against hydroxyls' measured O 1s shifts in eight crystalline hydroxides and oxyhydroxides, r²SCAN's were 14% (0.16 eV) off on average, mostly too small, which passes our bar of 25%. LAK's and HSE06's were 12% off. In amorphous InGaZnO₄, ZnGa₂O₄ and ZnAl₂O₄, seven separations of O 1s from a metal's line, less the same in that metal's own oxide, were 92% (0.23 eV) off in r²SCAN, which misses that bar, though the sources themselves scatter by 0.1 to 0.3 eV. The shifts of metal–metal bonds in GaSe and InSe had the right sign and were 33% too small, but are too few for a test. No shift at a vacancy or a hydride was checked."], "members": [{"member": "cell 1, site 154, O 109 (InZn2)", "r²SCAN": -0.54, "LAK": -0.54, "HSE06": -0.61}, {"member": "cell 2, site 145, O 85 (InGa2Zn)", "note": "Its form leaves a lasting rearrangement of the film.", "r²SCAN": 0.18, "LAK": 0.19, "HSE06": 0.18}, {"member": "cell 3, site 135, O 139 (In3Zn)", "r²SCAN": -0.23, "LAK": -0.23, "HSE06": -0.25}, {"member": "cell 4, site 73, O 148 (In2Zn2)", "note": "Its form leaves a lasting rearrangement of the film. Its form lies over another that a wider search found at its site.", "r²SCAN": -0.28, "LAK": -0.29, "HSE06": -0.31}, {"member": "cell 4, site 73, from a later search, O 115 (GaZn3)", "note": "Its form leaves a lasting rearrangement of the film.", "r²SCAN": 0.15, "LAK": 0.14, "HSE06": 0.13}, {"member": "cell 5, site 86, O 110 (In2Zn)", "r²SCAN": -0.64, "LAK": -0.63, "HSE06": -0.66}, {"member": "cell 6, site 148, O 83 (InGaZn2)", "r²SCAN": 0.48, "LAK": 0.48, "HSE06": 0.48}, {"member": "cell 7, site 103, O 87 (In3Zn)", "r²SCAN": 0.14, "LAK": 0.13, "HSE06": 0.16}], "agreement": {"margin": 0.05, "all methods": {"on_each_member's_sign": {"agree": 8, "disagree": 0}, "on_each_pair's_order": {"agree": 23, "disagree": 0, "too_close_to_tell": 5}}, "LAK against r²SCAN": {"on_each_member's_sign": {"agree": 8, "disagree": 0}, "on_each_pair's_order": {"agree": 24, "disagree": 0, "too_close_to_tell": 4}, "mean_difference": -0.00125, "mean_absolute_difference_as_percent_of_the_mean_size": 1.9, "mean_absolute_difference_in_changes_between_members_as_percent_of_their_mean_size": 2.1}, "HSE06 against r²SCAN": {"on_each_member's_sign": {"agree": 8, "disagree": 0}, "on_each_pair's_order": {"agree": 23, "disagree": 0, "too_close_to_tell": 5}, "mean_difference": -0.0175, "mean_absolute_difference_as_percent_of_the_mean_size": 6.8, "mean_absolute_difference_in_changes_between_members_as_percent_of_their_mean_size": 6.4}}}, {"quantity": "the Zn 2p shift of the nearest metal to an H on metal at charge 0, with the hole, in eV", "methods_and_checks": ["Plane-wave PAW DFT in VASP 6.6.1, with the potentials In_d, Ga_d_GW, Zn, O and H, at 450 eV, in a periodic amorphous cell of about 72 metal atoms, made self-consistent at the one k-point (¼, ¼, ¼). Each run begins with a rough one in PBEsol, which in a charged cell gives a BRMIX warning, as it starts from neutral atoms. Every run is a single point at a structure that r²SCAN relaxed in our DFT code, in a cell that a learned potential had quenched. A defect's structure is a minimum from a search about one site. It needn't be the lowest there, nor its charge the stable one. The cell has one defect for about 100 O, and a uniform background cancels any charge. Its O are matched to the perfect film's by the least movement, which also names any vacant site, and a distance from the defect is from the nearest of that site and its H. r²SCAN and LAK are meta-GGAs, and HSE06 is a screened hybrid. A shift is a core electron's binding energy, as XPS sees it, less its element's mean in the perfect cell. An initial-state shift has no hole, and is that of the depth of r²SCAN's 1s level, for the metals too. A shift with the hole comes from the cost in total energy of taking an electron from one atom's O 1s, In 3d, Ga 2p or Zn 2p shell and out of the cell, while the valence electrons relax, without spin, and the atoms and the other core electrons are held. That cost less the 1s level's depth is set against its mean over eight O, or two atoms of that metal, drawn at random from the perfect cell, and the difference is added to the initial-state shift. A defect's cell is aligned with the perfect one on the levels of the half of the atoms that lie furthest from the defect. The atoms described are any hydroxyl's O, the nearest metal to any H on metal and, where electrons are trapped, the nearby metal or pair of metals whose spheres gain most s electrons in r²SCAN. Beside an H, those must also match the metals that hold the electrons in our DFT code. If that leaves no O or no metal, the most changed one is added, which is that within 4 Å whose 1s level the defect moves most, up or down. In, Ga and Zn count as bonded to O within 2.65, 2.35 and 2.5 Å, and to H within 2.45, 2.2 and 2.25, and H to O within 1.3. An initial-state shift can have the wrong sign beside a defect: in our first 450 or so defects, r²SCAN's hole added 0.4 to 1.0 eV at a hydroxyl, and took 0.3 to 1.0 eV from a metal with trapped electrons, 0.2 ± 0.1 from a hydride's metal and 0.1 ± 0.2 from an O beside a vacancy. Beside a charged defect that was alone, with no free carriers, the shifts would be roughly 0.2 eV higher for each positive charge and lower for each negative one, which can be 100% of them, and that isn't added. The few drawn atoms leave the zero of the shifts with a hole unsure by about 0.04 eV, or 8% of a shift of 0.5 eV. In five defects' cells, a cutoff of 600 eV or four k-points moved r²SCAN's shifts by at most 0.01 eV, or 2% of their mean size. Between gases, such shifts were within about 5% of those of PySCF with all electrons, though each metal had only two or three gases. No larger cell was tried, and no second code has repeated a film. Against hydroxyls' measured O 1s shifts in eight crystalline hydroxides and oxyhydroxides, r²SCAN's were 14% (0.16 eV) off on average, mostly too small, which passes our bar of 25%. LAK's and HSE06's were 12% off. In amorphous InGaZnO₄, ZnGa₂O₄ and ZnAl₂O₄, seven separations of O 1s from a metal's line, less the same in that metal's own oxide, were 92% (0.23 eV) off in r²SCAN, which misses that bar, though the sources themselves scatter by 0.1 to 0.3 eV. The shifts of metal–metal bonds in GaSe and InSe had the right sign and were 33% too small, but are too few for a test. No shift at a vacancy or a hydride was checked."], "members": [{"member": "cell 1, site 154, Zn 52 (3 O and 1 H)", "r²SCAN": -0.06, "LAK": -0.1, "HSE06": -0.05}, {"member": "cell 1, site 154, Zn 68 (3 O and 1 H)", "r²SCAN": -0.05, "LAK": -0.08, "HSE06": -0.05}, {"member": "cell 4, site 73, Zn 67 (3 O and 1 H)", "note": "Its form leaves a lasting rearrangement of the film. Its form lies over another that a wider search found at its site.", "r²SCAN": -0.3, "LAK": -0.35, "HSE06": -0.35}, {"member": "cell 6, site 148, Zn 58 (3 O and 1 H)", "r²SCAN": -0.03, "LAK": -0.04, "HSE06": -0.05}, {"member": "cell 6, site 148, Zn 71 (3 O and 1 H)", "r²SCAN": 0.49, "LAK": 0.52, "HSE06": 0.49}], "agreement": {"margin": 0.05, "all methods": {"on_each_member's_sign": {"agree": 2, "disagree": 0, "too_close_to_tell": 3}, "on_each_pair's_order": {"agree": 7, "disagree": 0, "too_close_to_tell": 3}}, "LAK against r²SCAN": {"on_each_member's_sign": {"agree": 3, "disagree": 0, "too_close_to_tell": 2}, "on_each_pair's_order": {"agree": 7, "disagree": 0, "too_close_to_tell": 3}, "mean_difference": -0.02, "mean_absolute_difference_as_percent_of_the_mean_size": 17.2, "mean_absolute_difference_in_changes_between_members_as_percent_of_their_mean_size": 11.8}, "HSE06 against r²SCAN": {"on_each_member's_sign": {"agree": 2, "disagree": 0, "too_close_to_tell": 3}, "on_each_pair's_order": {"agree": 7, "disagree": 0, "too_close_to_tell": 3}, "mean_difference": -0.012, "mean_absolute_difference_as_percent_of_the_mean_size": 8.6, "mean_absolute_difference_in_changes_between_members_as_percent_of_their_mean_size": 8.7}}}, {"quantity": "the Zn 2p shift of the nearest metal to an H on metal at charge +2, with the hole, in eV", "methods_and_checks": ["Plane-wave PAW DFT in VASP 6.6.1, with the potentials In_d, Ga_d_GW, Zn, O and H, at 450 eV, in a periodic amorphous cell of about 72 metal atoms, made self-consistent at the one k-point (¼, ¼, ¼). Each run begins with a rough one in PBEsol, which in a charged cell gives a BRMIX warning, as it starts from neutral atoms. Every run is a single point at a structure that r²SCAN relaxed in our DFT code, in a cell that a learned potential had quenched. A defect's structure is a minimum from a search about one site. It needn't be the lowest there, nor its charge the stable one. The cell has one defect for about 100 O, and a uniform background cancels any charge. Its O are matched to the perfect film's by the least movement, which also names any vacant site, and a distance from the defect is from the nearest of that site and its H. r²SCAN and LAK are meta-GGAs, and HSE06 is a screened hybrid. A shift is a core electron's binding energy, as XPS sees it, less its element's mean in the perfect cell. An initial-state shift has no hole, and is that of the depth of r²SCAN's 1s level, for the metals too. A shift with the hole comes from the cost in total energy of taking an electron from one atom's O 1s, In 3d, Ga 2p or Zn 2p shell and out of the cell, while the valence electrons relax, without spin, and the atoms and the other core electrons are held. That cost less the 1s level's depth is set against its mean over eight O, or two atoms of that metal, drawn at random from the perfect cell, and the difference is added to the initial-state shift. A defect's cell is aligned with the perfect one on the levels of the half of the atoms that lie furthest from the defect. The atoms described are any hydroxyl's O, the nearest metal to any H on metal and, where electrons are trapped, the nearby metal or pair of metals whose spheres gain most s electrons in r²SCAN. Beside an H, those must also match the metals that hold the electrons in our DFT code. If that leaves no O or no metal, the most changed one is added, which is that within 4 Å whose 1s level the defect moves most, up or down. In, Ga and Zn count as bonded to O within 2.65, 2.35 and 2.5 Å, and to H within 2.45, 2.2 and 2.25, and H to O within 1.3. An initial-state shift can have the wrong sign beside a defect: in our first 450 or so defects, r²SCAN's hole added 0.4 to 1.0 eV at a hydroxyl, and took 0.3 to 1.0 eV from a metal with trapped electrons, 0.2 ± 0.1 from a hydride's metal and 0.1 ± 0.2 from an O beside a vacancy. Beside a charged defect that was alone, with no free carriers, the shifts would be roughly 0.2 eV higher for each positive charge and lower for each negative one, which can be 100% of them, and that isn't added. The few drawn atoms leave the zero of the shifts with a hole unsure by about 0.04 eV, or 8% of a shift of 0.5 eV. In five defects' cells, a cutoff of 600 eV or four k-points moved r²SCAN's shifts by at most 0.01 eV, or 2% of their mean size. Between gases, such shifts were within about 5% of those of PySCF with all electrons, though each metal had only two or three gases. No larger cell was tried, and no second code has repeated a film. Against hydroxyls' measured O 1s shifts in eight crystalline hydroxides and oxyhydroxides, r²SCAN's were 14% (0.16 eV) off on average, mostly too small, which passes our bar of 25%. LAK's and HSE06's were 12% off. In amorphous InGaZnO₄, ZnGa₂O₄ and ZnAl₂O₄, seven separations of O 1s from a metal's line, less the same in that metal's own oxide, were 92% (0.23 eV) off in r²SCAN, which misses that bar, though the sources themselves scatter by 0.1 to 0.3 eV. The shifts of metal–metal bonds in GaSe and InSe had the right sign and were 33% too small, but are too few for a test. No shift at a vacancy or a hydride was checked."], "members": [{"member": "cell 1, site 154, Zn 68 (3 O and 1 H)", "note": "Its form leaves a lasting rearrangement of the film.", "r²SCAN": 0.59, "LAK": 0.58, "HSE06": 0.63}, {"member": "cell 6, site 148, Zn 58 (3 O and 1 H)", "r²SCAN": 0.43, "LAK": 0.45, "HSE06": 0.45}], "agreement": {"margin": 0.05, "all methods": {"on_each_member's_sign": {"agree": 2, "disagree": 0}, "on_each_pair's_order": {"agree": 1, "disagree": 0}}, "LAK against r²SCAN": {"on_each_member's_sign": {"agree": 2, "disagree": 0}, "on_each_pair's_order": {"agree": 1, "disagree": 0}, "mean_difference": 0.005, "mean_absolute_difference_as_percent_of_the_mean_size": 2.9, "mean_absolute_difference_in_changes_between_members_as_percent_of_their_mean_size": 18.8}, "HSE06 against r²SCAN": {"on_each_member's_sign": {"agree": 2, "disagree": 0}, "on_each_pair's_order": {"agree": 1, "disagree": 0}, "mean_difference": 0.03, "mean_absolute_difference_as_percent_of_the_mean_size": 5.9, "mean_absolute_difference_in_changes_between_members_as_percent_of_their_mean_size": 12.5}}}, {"quantity": "the Ga 2p shift of the nearest metal to an H on metal at charge 0, with the hole, in eV", "methods_and_checks": ["Plane-wave PAW DFT in VASP 6.6.1, with the potentials In_d, Ga_d_GW, Zn, O and H, at 450 eV, in a periodic amorphous cell of about 72 metal atoms, made self-consistent at the one k-point (¼, ¼, ¼). Each run begins with a rough one in PBEsol, which in a charged cell gives a BRMIX warning, as it starts from neutral atoms. Every run is a single point at a structure that r²SCAN relaxed in our DFT code, in a cell that a learned potential had quenched. A defect's structure is a minimum from a search about one site. It needn't be the lowest there, nor its charge the stable one. The cell has one defect for about 100 O, and a uniform background cancels any charge. Its O are matched to the perfect film's by the least movement, which also names any vacant site, and a distance from the defect is from the nearest of that site and its H. r²SCAN and LAK are meta-GGAs, and HSE06 is a screened hybrid. A shift is a core electron's binding energy, as XPS sees it, less its element's mean in the perfect cell. An initial-state shift has no hole, and is that of the depth of r²SCAN's 1s level, for the metals too. A shift with the hole comes from the cost in total energy of taking an electron from one atom's O 1s, In 3d, Ga 2p or Zn 2p shell and out of the cell, while the valence electrons relax, without spin, and the atoms and the other core electrons are held. That cost less the 1s level's depth is set against its mean over eight O, or two atoms of that metal, drawn at random from the perfect cell, and the difference is added to the initial-state shift. A defect's cell is aligned with the perfect one on the levels of the half of the atoms that lie furthest from the defect. The atoms described are any hydroxyl's O, the nearest metal to any H on metal and, where electrons are trapped, the nearby metal or pair of metals whose spheres gain most s electrons in r²SCAN. Beside an H, those must also match the metals that hold the electrons in our DFT code. If that leaves no O or no metal, the most changed one is added, which is that within 4 Å whose 1s level the defect moves most, up or down. In, Ga and Zn count as bonded to O within 2.65, 2.35 and 2.5 Å, and to H within 2.45, 2.2 and 2.25, and H to O within 1.3. An initial-state shift can have the wrong sign beside a defect: in our first 450 or so defects, r²SCAN's hole added 0.4 to 1.0 eV at a hydroxyl, and took 0.3 to 1.0 eV from a metal with trapped electrons, 0.2 ± 0.1 from a hydride's metal and 0.1 ± 0.2 from an O beside a vacancy. Beside a charged defect that was alone, with no free carriers, the shifts would be roughly 0.2 eV higher for each positive charge and lower for each negative one, which can be 100% of them, and that isn't added. The few drawn atoms leave the zero of the shifts with a hole unsure by about 0.04 eV, or 8% of a shift of 0.5 eV. In five defects' cells, a cutoff of 600 eV or four k-points moved r²SCAN's shifts by at most 0.01 eV, or 2% of their mean size. Between gases, such shifts were within about 5% of those of PySCF with all electrons, though each metal had only two or three gases. No larger cell was tried, and no second code has repeated a film. Against hydroxyls' measured O 1s shifts in eight crystalline hydroxides and oxyhydroxides, r²SCAN's were 14% (0.16 eV) off on average, mostly too small, which passes our bar of 25%. LAK's and HSE06's were 12% off. In amorphous InGaZnO₄, ZnGa₂O₄ and ZnAl₂O₄, seven separations of O 1s from a metal's line, less the same in that metal's own oxide, were 92% (0.23 eV) off in r²SCAN, which misses that bar, though the sources themselves scatter by 0.1 to 0.3 eV. The shifts of metal–metal bonds in GaSe and InSe had the right sign and were 33% too small, but are too few for a test. No shift at a vacancy or a hydride was checked."], "members": [{"member": "cell 2, site 145, Ga 46 (5 O and 1 H)", "note": "Its form leaves a lasting rearrangement of the film.", "r²SCAN": -0.22, "LAK": -0.18, "HSE06": -0.23}, {"member": "cell 3, site 135, Ga 45 (3 O and 1 H)", "r²SCAN": 0.39, "LAK": 0.4, "HSE06": 0.4}, {"member": "cell 4, site 73, from a later search, Ga 46 (4 O and 1 H)", "note": "Its form leaves a lasting rearrangement of the film.", "r²SCAN": 0.05, "LAK": 0.04, "HSE06": 0.06}], "agreement": {"margin": 0.05, "all methods": {"on_each_member's_sign": {"agree": 2, "disagree": 0, "too_close_to_tell": 1}, "on_each_pair's_order": {"agree": 3, "disagree": 0}}, "LAK against r²SCAN": {"on_each_member's_sign": {"agree": 2, "disagree": 0, "too_close_to_tell": 1}, "on_each_pair's_order": {"agree": 3, "disagree": 0}, "mean_difference": 0.0133, "mean_absolute_difference_as_percent_of_the_mean_size": 9.1, "mean_absolute_difference_in_changes_between_members_as_percent_of_their_mean_size": 8.2}, "HSE06 against r²SCAN": {"on_each_member's_sign": {"agree": 2, "disagree": 0, "too_close_to_tell": 1}, "on_each_pair's_order": {"agree": 3, "disagree": 0}, "mean_difference": 0.00333, "mean_absolute_difference_as_percent_of_the_mean_size": 4.5, "mean_absolute_difference_in_changes_between_members_as_percent_of_their_mean_size": 3.3}}}, {"quantity": "the In 3d shift of the nearest metal to an H on metal at charge +2, with the hole, in eV", "methods_and_checks": ["Plane-wave PAW DFT in VASP 6.6.1, with the potentials In_d, Ga_d_GW, Zn, O and H, at 450 eV, in a periodic amorphous cell of about 72 metal atoms, made self-consistent at the one k-point (¼, ¼, ¼). Each run begins with a rough one in PBEsol, which in a charged cell gives a BRMIX warning, as it starts from neutral atoms. Every run is a single point at a structure that r²SCAN relaxed in our DFT code, in a cell that a learned potential had quenched. A defect's structure is a minimum from a search about one site. It needn't be the lowest there, nor its charge the stable one. The cell has one defect for about 100 O, and a uniform background cancels any charge. Its O are matched to the perfect film's by the least movement, which also names any vacant site, and a distance from the defect is from the nearest of that site and its H. r²SCAN and LAK are meta-GGAs, and HSE06 is a screened hybrid. A shift is a core electron's binding energy, as XPS sees it, less its element's mean in the perfect cell. An initial-state shift has no hole, and is that of the depth of r²SCAN's 1s level, for the metals too. A shift with the hole comes from the cost in total energy of taking an electron from one atom's O 1s, In 3d, Ga 2p or Zn 2p shell and out of the cell, while the valence electrons relax, without spin, and the atoms and the other core electrons are held. That cost less the 1s level's depth is set against its mean over eight O, or two atoms of that metal, drawn at random from the perfect cell, and the difference is added to the initial-state shift. A defect's cell is aligned with the perfect one on the levels of the half of the atoms that lie furthest from the defect. The atoms described are any hydroxyl's O, the nearest metal to any H on metal and, where electrons are trapped, the nearby metal or pair of metals whose spheres gain most s electrons in r²SCAN. Beside an H, those must also match the metals that hold the electrons in our DFT code. If that leaves no O or no metal, the most changed one is added, which is that within 4 Å whose 1s level the defect moves most, up or down. In, Ga and Zn count as bonded to O within 2.65, 2.35 and 2.5 Å, and to H within 2.45, 2.2 and 2.25, and H to O within 1.3. An initial-state shift can have the wrong sign beside a defect: in our first 450 or so defects, r²SCAN's hole added 0.4 to 1.0 eV at a hydroxyl, and took 0.3 to 1.0 eV from a metal with trapped electrons, 0.2 ± 0.1 from a hydride's metal and 0.1 ± 0.2 from an O beside a vacancy. Beside a charged defect that was alone, with no free carriers, the shifts would be roughly 0.2 eV higher for each positive charge and lower for each negative one, which can be 100% of them, and that isn't added. The few drawn atoms leave the zero of the shifts with a hole unsure by about 0.04 eV, or 8% of a shift of 0.5 eV. In five defects' cells, a cutoff of 600 eV or four k-points moved r²SCAN's shifts by at most 0.01 eV, or 2% of their mean size. Between gases, such shifts were within about 5% of those of PySCF with all electrons, though each metal had only two or three gases. No larger cell was tried, and no second code has repeated a film. Against hydroxyls' measured O 1s shifts in eight crystalline hydroxides and oxyhydroxides, r²SCAN's were 14% (0.16 eV) off on average, mostly too small, which passes our bar of 25%. LAK's and HSE06's were 12% off. In amorphous InGaZnO₄, ZnGa₂O₄ and ZnAl₂O₄, seven separations of O 1s from a metal's line, less the same in that metal's own oxide, were 92% (0.23 eV) off in r²SCAN, which misses that bar, though the sources themselves scatter by 0.1 to 0.3 eV. The shifts of metal–metal bonds in GaSe and InSe had the right sign and were 33% too small, but are too few for a test. No shift at a vacancy or a hydride was checked."], "members": [{"member": "cell 2, site 145, In 9 (3 O and 1 H)", "r²SCAN": 0.46, "LAK": 0.43, "HSE06": 0.5}, {"member": "cell 4, site 73, In 24 (4 O and 1 H)", "r²SCAN": 0.5, "LAK": 0.53, "HSE06": 0.52}, {"member": "cell 5, site 86, In 10 (4 O and 1 H)", "note": "Its form leaves a lasting rearrangement of the film.", "r²SCAN": 0.17, "LAK": 0.16, "HSE06": 0.17}, {"member": "cell 7, site 103, In 27 (5 O and 1 H)", "r²SCAN": -0.09, "LAK": -0.1, "HSE06": -0.11}], "agreement": {"margin": 0.05, "all methods": {"on_each_member's_sign": {"agree": 4, "disagree": 0}, "on_each_pair's_order": {"agree": 5, "disagree": 0, "too_close_to_tell": 1}}, "LAK against r²SCAN": {"on_each_member's_sign": {"agree": 4, "disagree": 0}, "on_each_pair's_order": {"agree": 5, "disagree": 0, "too_close_to_tell": 1}, "mean_difference": -0.005, "mean_absolute_difference_as_percent_of_the_mean_size": 6.6, "mean_absolute_difference_in_changes_between_members_as_percent_of_their_mean_size": 8.7}, "HSE06 against r²SCAN": {"on_each_member's_sign": {"agree": 4, "disagree": 0}, "on_each_pair's_order": {"agree": 5, "disagree": 0, "too_close_to_tell": 1}, "mean_difference": 0.01, "mean_absolute_difference_as_percent_of_the_mean_size": 6.6, "mean_absolute_difference_in_changes_between_members_as_percent_of_their_mean_size": 9.7}}}, {"quantity": "the In 3d shift of the nearest metal to an H on metal at charge 0, with the hole, in eV", "methods_and_checks": ["Plane-wave PAW DFT in VASP 6.6.1, with the potentials In_d, Ga_d_GW, Zn, O and H, at 450 eV, in a periodic amorphous cell of about 72 metal atoms, made self-consistent at the one k-point (¼, ¼, ¼). Each run begins with a rough one in PBEsol, which in a charged cell gives a BRMIX warning, as it starts from neutral atoms. Every run is a single point at a structure that r²SCAN relaxed in our DFT code, in a cell that a learned potential had quenched. A defect's structure is a minimum from a search about one site. It needn't be the lowest there, nor its charge the stable one. The cell has one defect for about 100 O, and a uniform background cancels any charge. Its O are matched to the perfect film's by the least movement, which also names any vacant site, and a distance from the defect is from the nearest of that site and its H. r²SCAN and LAK are meta-GGAs, and HSE06 is a screened hybrid. A shift is a core electron's binding energy, as XPS sees it, less its element's mean in the perfect cell. An initial-state shift has no hole, and is that of the depth of r²SCAN's 1s level, for the metals too. A shift with the hole comes from the cost in total energy of taking an electron from one atom's O 1s, In 3d, Ga 2p or Zn 2p shell and out of the cell, while the valence electrons relax, without spin, and the atoms and the other core electrons are held. That cost less the 1s level's depth is set against its mean over eight O, or two atoms of that metal, drawn at random from the perfect cell, and the difference is added to the initial-state shift. A defect's cell is aligned with the perfect one on the levels of the half of the atoms that lie furthest from the defect. The atoms described are any hydroxyl's O, the nearest metal to any H on metal and, where electrons are trapped, the nearby metal or pair of metals whose spheres gain most s electrons in r²SCAN. Beside an H, those must also match the metals that hold the electrons in our DFT code. If that leaves no O or no metal, the most changed one is added, which is that within 4 Å whose 1s level the defect moves most, up or down. In, Ga and Zn count as bonded to O within 2.65, 2.35 and 2.5 Å, and to H within 2.45, 2.2 and 2.25, and H to O within 1.3. An initial-state shift can have the wrong sign beside a defect: in our first 450 or so defects, r²SCAN's hole added 0.4 to 1.0 eV at a hydroxyl, and took 0.3 to 1.0 eV from a metal with trapped electrons, 0.2 ± 0.1 from a hydride's metal and 0.1 ± 0.2 from an O beside a vacancy. Beside a charged defect that was alone, with no free carriers, the shifts would be roughly 0.2 eV higher for each positive charge and lower for each negative one, which can be 100% of them, and that isn't added. The few drawn atoms leave the zero of the shifts with a hole unsure by about 0.04 eV, or 8% of a shift of 0.5 eV. In five defects' cells, a cutoff of 600 eV or four k-points moved r²SCAN's shifts by at most 0.01 eV, or 2% of their mean size. Between gases, such shifts were within about 5% of those of PySCF with all electrons, though each metal had only two or three gases. No larger cell was tried, and no second code has repeated a film. Against hydroxyls' measured O 1s shifts in eight crystalline hydroxides and oxyhydroxides, r²SCAN's were 14% (0.16 eV) off on average, mostly too small, which passes our bar of 25%. LAK's and HSE06's were 12% off. In amorphous InGaZnO₄, ZnGa₂O₄ and ZnAl₂O₄, seven separations of O 1s from a metal's line, less the same in that metal's own oxide, were 92% (0.23 eV) off in r²SCAN, which misses that bar, though the sources themselves scatter by 0.1 to 0.3 eV. The shifts of metal–metal bonds in GaSe and InSe had the right sign and were 33% too small, but are too few for a test. No shift at a vacancy or a hydride was checked."], "members": [{"member": "cell 2, site 145, In 9 (3 O and 2 H)", "note": "Its form leaves a lasting rearrangement of the film.", "r²SCAN": 0.14, "LAK": 0.11, "HSE06": 0.18}, {"member": "cell 3, site 135, In 27 (5 O and 1 H)", "r²SCAN": -0.19, "LAK": -0.2, "HSE06": -0.2}, {"member": "cell 4, site 73, In 24 (4 O and 1 H)", "note": "Its form leaves a lasting rearrangement of the film. Its form lies over another that a wider search found at its site.", "r²SCAN": 0.1, "LAK": 0.1, "HSE06": 0.11}, {"member": "cell 4, site 73, from a later search, In 24 (4 O and 1 H)", "note": "Its form leaves a lasting rearrangement of the film.", "r²SCAN": 0.12, "LAK": 0.12, "HSE06": 0.13}, {"member": "cell 5, site 86, In 10 (4 O and 2 H)", "r²SCAN": -0.08, "LAK": -0.1, "HSE06": -0.07}, {"member": "cell 5, site 86, In 2 (5 O and 1 H)", "r²SCAN": 0.22, "LAK": 0.25, "HSE06": 0.22}, {"member": "cell 7, site 103, In 27 (5 O and 1 H)", "r²SCAN": 0.42, "LAK": 0.45, "HSE06": 0.44}, {"member": "cell 7, site 103, In 5 (4 O and 1 H)", "r²SCAN": 0.2, "LAK": 0.21, "HSE06": 0.19}], "agreement": {"margin": 0.05, "all methods": {"on_each_member's_sign": {"agree": 8, "disagree": 0}, "on_each_pair's_order": {"agree": 22, "disagree": 0, "too_close_to_tell": 6}}, "LAK against r²SCAN": {"on_each_member's_sign": {"agree": 8, "disagree": 0}, "on_each_pair's_order": {"agree": 24, "disagree": 0, "too_close_to_tell": 4}, "mean_difference": 0.00125, "mean_absolute_difference_as_percent_of_the_mean_size": 8.8, "mean_absolute_difference_in_changes_between_members_as_percent_of_their_mean_size": 12.0}, "HSE06 against r²SCAN": {"on_each_member's_sign": {"agree": 8, "disagree": 0}, "on_each_pair's_order": {"agree": 22, "disagree": 0, "too_close_to_tell": 6}, "mean_difference": 0.00875, "mean_absolute_difference_as_percent_of_the_mean_size": 7.5, "mean_absolute_difference_in_changes_between_members_as_percent_of_their_mean_size": 8.7}}}]}